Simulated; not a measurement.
{"formula": "NiPd3O6", "space_group": "Cmmm", "property": "band gap", "method": {"name": "HSE06, without phonons or spin–orbit coupling", "program": "dft", "known_error": "In our tests on 44 magnetic insulators of 3d metals, HSE06 missed the measured gap, mostly an edge of absorption, by 0.7 eV on average, and was usually too wide."}, "notes": ["Whether the gap is direct is judged in the zone of the magnetic cell, which is twice as large as the crystal's primitive cell and folds its bands.", "HSE06 can hold up moments and open a false gap in a compound that is really a metal, as many with one d electron or a mixed valence are.", "The remaining notes are on the crystal's structure and ground state.", "r²SCAN+U can choose the wrong magnetic order, or give one to a crystal that really has none."], "values": {"band_gap_eV": 1.02, "gap_type": "direct", "least_direct_gap_eV": 1.02, "sizes_of_the_largest_moments_within_atomic_spheres_μB": {"Ni": 1.74}}, "structure": {"cell": {"a": 7.149, "b": 9.861, "c": 3.096}, "sites": [["Ni", "2a", 0, 0, 0], ["Pd", "2b", 0.5, 0, 0], ["Pd", "4f", 0.25, 0.25, 0.5], ["O", "4j", 0, 0.1474, 0.5], ["O", "8p", 0.2079, 0.3735, 0]], "relaxed_in": "r²SCAN+U (U = 2.4 eV on Ni)", "starting_structure": "a calculated one from the Alexandria database"}, "ground_state": {"method": "r²SCAN+U", "program": "dft", "energy_above_hull_meV_per_atom": 0, "band_gap_eV": 0.29, "magnetic_order": "antiferromagnetic"}, "run_times": {"this_property": ["HSE06 single point with band energies, 2 runs (20 atoms, 45 k-points, bands at 4 k-points, spin-polarised): 50 to 65 s each on 16 vCPUs (AMD EPYC)."]}}